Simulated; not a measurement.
{"formula": "Sr5Sb3", "space_group": "P6_3/mcm", "property": "Raman spectrum", "method": {"name": "harmonic modes at Γ, from force constants by displacements in r²SCAN+rVV10", "program": "The DFT code, with our own scripts for the modes and their symmetries", "known_error": "In our tests on 8 metals, half of 23 measured Raman lines were met within 2.1%, but three were 13 to 15% off."}, "notes": ["Only a few kinds of bond are examined in naming a mode's motion, so it may also stretch others.", "The lines' areas aren't calculated.", "Scattering by magnons is left out.", "The k-points can move a metal's low modes far: in our tests a denser mesh raised one by half in one metal, and made a large imaginary one real in another.", "The values leave out spin–orbit coupling."], "caution": "Some of these results are doubtful; see the notes after them.", "structure": {"cell": {"a": 9.525, "c": 7.377}, "sites": [["Sr", "4d", "1/3", "2/3", 0], ["Sr", "6g", 0.2533, 0, 0.25], ["Sb", "6g", 0.6102, 0, 0.25]], "relaxed_in": "r²SCAN+rVV10", "starting_structure": "a calculated one from the Materials Project"}, "values": {"lines_allowed_by_symmetry": 10, "strongest_line_cm-1": null, "strongest_line_percent_of_area": null, "strongest_line_efficiency_1e-9_per_cm_per_sr": null, "total_efficiency_1e-9_per_cm_per_sr": null, "lines": [{"frequency_cm-1": 24, "symmetry": "E1g", "kinetic_energy_and_motion": "Sr 91%"}, {"frequency_cm-1": 70, "symmetry": "E2g", "kinetic_energy_and_motion": "Sr 72%, Sb 28%"}, {"frequency_cm-1": 71, "symmetry": "E1g", "kinetic_energy_and_motion": "Sb 50%, Sr 50%"}, {"frequency_cm-1": 78, "symmetry": "E2g", "kinetic_energy_and_motion": "Sr 71%, Sb 29%"}, {"frequency_cm-1": 103, "symmetry": "E1g", "kinetic_energy_and_motion": "Sr 59%, Sb 41%; stretches Sr–Sb"}, {"frequency_cm-1": 103, "symmetry": "A1g", "kinetic_energy_and_motion": "Sb 63%, Sr 37%"}, {"frequency_cm-1": 111, "symmetry": "E2g", "kinetic_energy_and_motion": "Sb 96%"}, {"frequency_cm-1": 124, "symmetry": "E2g", "kinetic_energy_and_motion": "Sr 72%, Sb 28%; stretches Sr–Sb"}, {"frequency_cm-1": 131, "symmetry": "A1g", "kinetic_energy_and_motion": "Sr 63%, Sb 37%"}, {"frequency_cm-1": 160, "symmetry": "E2g", "kinetic_energy_and_motion": "Sr 81%, Sb 19%; stretches Sr–Sb"}], "optical_modes_by_where_symmetry_allows_them": {"Raman": "2A1g + 3E1g + 5E2g", "infrared": "2A2u + 4E1u", "neither Raman nor infrared": "3A2g + B1g + 3B1u + 2B2g + 2B2u + 3E2u"}}, "ground_state": {"method": "r²SCAN+rVV10", "program": "dft", "energy_above_hull_meV_per_atom": 0, "magnetic_order": "ferromagnetic", "kind_of_order_is_decided_in_this_method": false}, "notes_on_the_results": {"notes": ["In r²SCAN+rVV10 the crystal has no gap, so any laser would be in resonance.", "A separate calculation of its harmonic spectrum, by frozen waves, found no imaginary mode at its own wavevectors.", "The remaining notes are on the crystal's structure and ground state.", "The magnetic order is undecided, since a rougher run with opposed spins, which are slight within the atomic spheres, ended near or below parallel spins and wasn't followed up. DFT often gives a metal weak moments that the real one lacks, so this one's may not be real.", "The ground state's bands, in r²SCAN+rVV10, touch or overlap only slightly, and that functional can close a real gap."]}, "run_times": {"this_property": ["r²SCAN+rVV10 finite-difference Γ-point phonons with their ground state (16 atoms, 189 k-points, spin-polarised): 15 min on 16 vCPUs (AMD EPYC)."]}}